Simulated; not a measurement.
{"formula": "CsCaMnBr5", "space_group": "C2/c", "property": "refractive index and optical absorption", "method": {"name": "r²SCAN+U+rVV10 by independent particles, moved to HSE06's gap, without excitons, local fields, phonons or spin–orbit coupling", "program": "dft", "known_error": "We have no test on magnets, and in our tests on 54 other crystals with direct gaps over 1.2 eV, it missed the refractive index measured below the gap by 3% on average."}, "notes": ["In a magnet one shift for all transitions is crude, and those within an ion's own shell, which colour many such crystals, are missing.", "The onsets share the error of HSE06's gap. We have no test on such salts of divalent manganese, and in our tests on ten ionic halides without moments, to which it gave 4 to 6 eV, HSE06 was 1.1 to 2.6 eV narrower than the measured band gap.", "The remaining notes are on the crystal's structure and ground state.", "In our tests on five chlorides and bromides, the gap in r²SCAN with a U was up to 1.5 eV too narrow.", "r²SCAN+U+rVV10 can choose the wrong magnetic order, or give one to a crystal that really has none."], "caution": "The crystal's structure or ground state is in some doubt; see the notes after the results.", "structure": {"cell": {"a": 9.525, "b": 12.896, "c": 10.268, "beta": 112.02}, "sites": [["Cs", "4e", 0, 0.3497, 0.25], ["Ca", "4a", 0, 0, 0], ["Mn", "4e", 0, 0.6866, 0.25], ["Br", "4e", 0, 0.0792, 0.25], ["Br", "8f", 0.1116, 0.2068, 0.6079], ["Br", "8f", 0.188, 0.4231, 0.9422]], "relaxed_in": "r²SCAN+U+rVV10 (U = 1.7 eV on Mn)", "starting_structure": "a calculated one from the Alexandria database"}, "values": {"refractive_index_at_long_wavelengths": 1.72, "electronic_permittivity": 2.96, "refractive_index_at_589_nm": 1.75, "refractive_index_at_589_nm_by_polarisation": {"at 4° from a": 1.74, "along b": 1.75, "nearly perpendicular to the ab plane": 1.76}, "birefringence_at_long_wavelengths": 0.024, "birefringence_at_589_nm": 0.027, "abbe_number": 33, "onset_of_direct_absorption_at_1_per_μm_eV": 5.33, "onset_above_band_gap_eV": 0.03, "onset_of_direct_absorption_at_10_per_μm_eV": 5.8, "direct_absorption_at_589_nm_per_μm": 0, "efficiency_of_an_ideal_solar_cell_0.5_μm_thick_by_direct_absorption_percent": 0.0}, "ground_state": {"method": "r²SCAN+U+rVV10", "program": "dft", "energy_above_hull_meV_per_atom": 67, "magnetic_order": "antiferromagnetic", "kind_of_order_is_decided_in_this_method": false}, "notes_on_the_results": {"notes": ["Every transition is moved up by 0.69 eV, which makes the least direct gap 5.30 eV, as in HSE06. That is also its band gap.", "The transition across r²SCAN+U+rVV10's least direct gap, at Γ, is allowed: its Kane energy 2|p|²/m is 1.71 eV, as a mean over polarisations. Another strong transition lies only 0.04 eV higher, and isn't counted.", "The polarisations' onsets lie close together: their spread, from where one reaches 1 per μm to where all do, is 0.05 eV.", "Up to 12 eV, the mean ε₂, smoothed by 0.1 eV, has peaks of 2.6 at 6.2 eV, 3.3 at 7.4 eV, 4.6 at 8.4 eV and 3.9 at 9.5 eV.", "The remaining notes are on the crystal's structure and ground state.", "The magnetic order is undecided, since the lowest states are too close to rank with confidence.", "The gap depends on the order: in r²SCAN+U+rVV10 and on the same k-points, another state, with a net moment of 5.0 μB per formula unit, has a gap that is 0.31 eV narrower."]}, "run_times": {"this_property": ["HSE06 single point with band energies (16 atoms, 12 k-points, bands at 4 k-points, spin-polarised): 68 s on 16 vCPUs (Intel Xeon).", "r²SCAN+U+rVV10 single point with independent-particle optics (16 atoms, 84 k-points, 188 bands, k·p interpolation between the k-points, spin-polarised): 5.3 min on 16 vCPUs (Intel Xeon).", "r²SCAN+U+rVV10 single point with independent-particle optics (16 atoms, 84 k-points, 1 k-point for the optics, 73 empty bands, spin-polarised): 3.5 min on 16 vCPUs (Intel Xeon).", "Together these used 2.7 vCPU-hours."]}}